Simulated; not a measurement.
{"formula": "Rb2TlFeF6", "space_group": "P2_1/c", "property": "relaxed structure and formation energy", "method": {"name": "r²SCAN+U (U = 2.5 eV on Fe)", "program": "our DFT code", "known_error": "On oxides and halides with a U in our tests, it missed measured formation enthalpies by 0.03 eV per atom and volumes by 1% on average. Its competing phases and elements may have used any of our builds. Put on one zero, their energies agreed within 0.13 meV per atom in nine of ten, but about one magnetic run in fifty ended in another state."}, "notes": ["A learned potential took the relaxation's first steps, and DFT finished it. No distortion of lower symmetry was looked for, except any that an order of spins or orbitals brings, so the crystal may be unstable against one.", "The values with spin–orbit coupling rest on a further run, with no atom moved and the spins started along c. All the others leave it out. In our tests on six compounds, our DFT code and VASP differed by 0.01 eV per atom on average in the coupling's effect on the formation energy.", "The hull is built from a list of measured and predicted phases of these elements, in the same method. Most of those were relaxed by a learned potential and then loosely by DFT, which in a few left the potential's cell as it was.", "The energies of the metals with a U, and of O₂, F₂ and Cl₂, each have a shift that is fitted to measured formation enthalpies.", "In our tests on fluorides of Cr and Co, the method favoured the metal's higher valence by about 0.2 eV per metal atom, which bears on the energy above the hull.", "A label such as F1 counts that element's sites, in the structure's order.", "The formation energy is relative to bcc Rb, hcp Tl, Fe's fitted energy and F₂'s fitted energy.", "Its gap is called direct or indirect in the zone of the magnetic cell, which is twice as large as the crystal's primitive cell and folds its bands.", "In our tests on five chlorides and bromides, the gap in r²SCAN with a U was up to 1.5 eV too narrow. We have tested no fluoride, whose gap may be several eV too narrow.", "r²SCAN+U can choose the wrong magnetic order, or give one to a crystal that really has none."], "values": {"formation_energy_eV_per_atom": -2.699, "energy_above_hull_meV_per_atom": 13, "band_gap_eV": 3.07, "gap_is_direct": true, "least_direct_gap_eV": 3.07, "density_g_per_cm3": 4.9, "volume_Å3_per_atom": 18.49, "magnetic_order": "antiferromagnetic", "kind_of_order_is_decided_in_this_method": true, "net_moment_μB_per_formula_unit": 0.0, "formation_energy_with_spin_orbit_eV_per_atom": -2.68, "band_gap_with_spin_orbit_eV": 3.05, "dimensions_of_bonding": 3, "is_polar": false, "nearest_neighbours_Å": {"Fe–F": 1.95, "Tl–F": 2.67, "Rb–F": 2.82}, "neighbours": {"Rb": "8 F at 2.82 to 3.21 Å [2 more F at 3.63 to 3.70 Å]", "Tl": "6 F (4 at 2.67 and 2 at 2.71 Å) [TlF₆ octahedron, angles 87 to 93°]", "Fe": "6 F at 1.95 Å [FeF₆ octahedron]", "F1": "1 Fe at 1.95 Å, 1 Tl at 2.67 Å and 2 Rb at 2.82 and 2.88 Å", "F2": "1 Fe at 1.95 Å, 1 Tl at 2.67 Å and 3 Rb (1 at 2.84, 1 at 3.09 and 1 at 3.20 Å)", "F3": "1 Fe at 1.95 Å, 1 Tl at 2.71 Å and 3 Rb (1 at 2.82, 1 at 3.06 and 1 at 3.21 Å)"}, "shortest_distances_of_other_pairs_Å": {"Rb–Fe": 3.74, "Rb–Tl": 3.75}, "lowest_mixture_of_other_formulas": [{"formula": "Rb2FeF5", "space_group": "Pnma", "share_of_atoms": 0.8, "formation_energy_eV_per_atom": -2.917, "structure_is_from": "the Materials Project"}, {"formula": "TlF", "space_group": "Pbcm", "share_of_atoms": 0.2, "formation_energy_eV_per_atom": -1.893, "structure_is_from": "the Materials Project"}], "energy_above_that_mixture_meV_per_atom": 13}, "structure": {"cell": {"a": 6.354, "b": 6.454, "c": 10.985, "beta": 124.83}, "sites": [["Rb", "4e", 0.2594, 0.0367, 0.7507], ["Tl", "2a", 0, 0, 0], ["Fe", "2d", 0.5, 0, 0.5], ["F", "4e", 0.218, 0.0274, 0.2918], ["F", "4e", 0.2885, 0.6745, 0.0344], ["F", "4e", 0.3771, 0.2451, 0.5458]], "relaxed_in": "r²SCAN+U (U = 2.5 eV on Fe)", "before_relaxation": {"source": "a calculated one from the Alexandria database", "space_group": "P2_1/c", "cell": {"a": 6.451, "b": 6.548, "c": 11.175, "beta": 124.88}, "sites": [["Rb", "4e", 0.2587, 0.0367, 0.7503], ["Tl", "2a", 0, 0, 0], ["Fe", "2d", 0.5, 0, 0.5], ["F", "4e", 0.2174, 0.0284, 0.2929], ["F", "4e", 0.2888, 0.6723, 0.0351], ["F", "4e", 0.3804, 0.2456, 0.5463]]}}, "notes_on_the_results": {"notes": ["Through its 6 F, Tl shares corners with 6 Fe. Through its 6 F, Fe shares corners with 6 Tl. That count leaves out Rb.", "Another structure of this formula, one from the Materials Project in space group Fm-3m, lies 15 meV per atom above the crystal.", "Occupations of the d shells' natural orbitals, out of 1 for each spin, with U = 2.5 eV on Fe: Fe, majority 0.99 × 5 and minority 0.21 × 2, 0.08 × 3."]}, "run_times": {"relaxation_and_ground_state": ["The learned potential PET-OMat, first guess at the structure, which DFT may not use (20 atoms): 8 s on 4 vCPUs (AMD EPYC).", "Our DFT code, r²SCAN+U single point, 5 runs (20 atoms): from 18 s (24 k-points, light settings) to 36 s (36 k-points, spin-polarised) on 4 vCPUs (Intel Xeon), summing to 2.3 min.", "Our DFT code, r²SCAN+U single point, 12 runs (spin-polarised): from 12 s (20 atoms, 36 k-points, light settings) to 46 s (40 atoms, 48 k-points) on 16 vCPUs (Intel Xeon), summing to 4.3 min.", "Our DFT code, r²SCAN+U relaxation (20 atoms, 24 k-points, spin-polarised, 5 steps): 21 s on 16 vCPUs (AMD EPYC).", "Our DFT code, r²SCAN+U single point with band energies, 3 runs (40 atoms, spin-polarised): from 40 s (12 k-points, bands at 11 k-points) to 91 s (48 k-points, bands at 29 k-points) on 16 vCPUs (Intel Xeon), summing to 3.6 min.", "Our DFT code, r²SCAN+U+SOC single point with band energies (40 atoms, 12 k-points, bands at 11 k-points): 2.4 min on 16 vCPUs (Intel Xeon).", "Together these used 3.0 vCPU-hours."]}}